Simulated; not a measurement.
{"material": "Fm-3m ErAs(100) on Fd-3m LuIr₂(100)", "family": "joints between two conductors", "design": {"substrate": "LuIr2", "film": "ErAs", "fit": 1}, "method": "One abrupt interface between two stoichiometric slabs in vacuum, at 0 K, with the film strained to the substrate. Indices are on the axes of each space group's standard setting. Each crystal was relaxed beforehand in r²SCAN+rVV10 in VASP. The learned potential PET-MAD ranked its faces and endings, and with D3 chose the arrangement, and but for magnetic metals and some other magnets set the film's thinning and inner displacements and each slab's far face, which DFT holds as they are. r²SCAN+rVV10 in our DFT code (PAW, 480 eV, dipole correction) relaxed up to 6 Å on each side of the interface, and the same atoms of each slab alone, for up to three pairs of endings. The values are those of the pair with the highest work of separation less the cost of its two cuts, which is the potential's less what the bare slabs gain in DFT.", "check_against_measurements": {"summary": "The works were compared with published values for 30 pairs. The 6 pairs of solid elements, whose values rest on estimated surface energies, were 0.27 J/m² off (root mean square), but the 24 of a metal on a carbide, nitride or boride, mostly measured as liquid drops and then raised by 28% (the median by which the solid metals' calculated surface energies exceed their liquids' measured surface tensions), were 1.3 J/m² too high on average, and their differences hardly beat predicting none (1.15 against 1.26 J/m²). The work functions of 41 faces, nearly all of elements, were 0.31 eV off, and 0.11 eV too low on average. Works between other compounds, and the distance, are unchecked. About a fifth of the library was added after this comparison: most of its magnets, ordered alloys and semimetals, every crystal of over 24 atoms, and those with Pr, Nd or a noble gas.", "properties": {"work of separation": {"bar": "missed, with an error in a change of 1.18 J/m², against a bar of 0.45 and 1.44 for predicting no change", "least_change_taken_as_resolved": "1.45 J/m²"}, "contact potential": {"bar": "missed, with an error in a change of 0.41 eV, against a bar of 0.30 and 0.82 for predicting no change", "least_change_taken_as_resolved": "0.45 eV"}}}, "known_limit": "Where our DFT code holds a lanthanide's 4f shell in the core, it uses pslibrary's PAW files with an added f projector. That projector was set by agreement with VASP, so a repeat in VASP isn't wholly independent.", "warnings": ["The 4f electrons of Er and Lu are held in the core, as for a trivalent atom, by pslibrary's PAW files with an added f projector that was set by agreement with VASP.", "Nothing tests how far the two crystals would react in time, or whether this interface could be grown. Other faces, endings or oxygen contents can give very different values."], "caution": "Some of these results are doubtful; see the notes after them.", "substrate": {"formula": "LuIr2", "space_group": "Fd-3m", "lattice_lengths_A": [7.431, 7.431, 7.431], "face": "(100)", "cells_in_the_ending": 1, "outer_planes_before_relaxing": "Ir₂, Lu at 0.9 Å, Ir₂ at 1.9 Å, Lu at 2.8 Å", "on_the_relaxed_bare_face": "each element's outermost atom lies at a depth of 0.0 Å for Ir and 0.7 Å for Lu", "bare_work_function_eV": 4.86}, "film": {"formula": "ErAs", "space_group": "Fm-3m", "lattice_lengths_A": [5.739, 5.739, 5.739], "face": "(100)", "cells_in_the_ending": 1, "outer_planes_before_relaxing": "ErAs, ErAs at 2.9 Å", "on_the_relaxed_bare_face": "each element's outermost atom lies at a depth of 0.0 Å for As and 0.2 Å for Er", "note": "The lattice lengths are the unstrained crystal's, and the bare levels the strained film's.", "bare_work_function_eV": 4.11}, "fit": "8 cells of ErAs(100) on 5 of LuIr₂(100), with [010] along [01-3], in 138.0 Å² and 185 atoms; the film is strained by +2.4% and +2.4% in the plane and −0.5% along its normal", "values": {"work_of_separation_J_per_m2": 2.24, "shortest_distance_across_A": 2.39, "contact_potential_eV": -0.75}, "standard_errors": {}, "definitions": {"work_of_separation_J_per_m2": "The energy to part the interface into two relaxed slabs, with the film still strained.", "shortest_distance_across_A": "The shortest distance between an atom of the substrate and one of the film.", "contact_potential_eV": "The film's work function less the substrate's, on the bare faces that join."}, "search": ["the learned potential PET-MAD, with D3's dispersion, relaxed 30 placings of 3 pairs of endings, and has a work of separation of 2.33 J/m² for this one", "LuIr₂ ends, before relaxing and in one cell of its face, in Ir₂, Lu at 0.9 Å, Ir₂ at 1.9 Å, Lu at 2.8 Å", "ErAs ends, before relaxing and in one cell of its face, in ErAs, ErAs at 2.9 Å", "the potential has no spin, and was given Y in place of Er"], "other_endings": ["in the same DFT with LuIr₂ ending in Ir, Lu at 0.9 Å, Ir₂ at 1.9 Å, Lu at 2.8 Å (the cut goes through a plane of Ir₂, and leaves it partly filled, with Ir), which ranks 0.47 J/m² behind: contact potential +0.05 eV and work of separation 1.98 J/m², with a bare work function of 4.07 eV for LuIr₂ and As–Ir nearest across (its joined cell's furthest atom, of Ir, moved 0.70 Å)", "in the same DFT with LuIr₂ ending in Lu, Ir₂ at 0.9 Å, Lu at 1.9 Å, Ir₂ at 2.8 Å, which ranks 0.58 J/m² behind: contact potential +0.54 eV and work of separation 1.66 J/m², with a bare work function of 3.58 eV for LuIr₂ and As–Lu nearest across (its joined cell's furthest atom, of Lu, moved 0.58 Å)"], "bonding": "shortest distance across 2.39 Å (As–Ir, the film's atom first); contacts within 1.17 times their covalent radii and 0.7 Å of both atoms' shortest: As–Ir 7.2 per nm² at 2.39–2.67 Å, Er–Ir 5.8 per nm² at 2.72–2.79 Å, As–Lu 2.9 per nm² at 2.98–3.05 Å, Er–Lu 0.7 per nm² at 3.33 Å", "structure": {"cell_A": [[5.254, 10.508, 0.0], [-10.508, 5.254, 0.0], [0.0, 0.0, 40.32]], "symbols": "Lu Ir Ir Lu Ir Ir Lu Ir Ir Lu Ir Ir Lu Ir Ir Lu Ir Ir Lu Ir Ir Lu Ir Ir Lu Ir Ir Lu Ir Ir Lu Ir Ir Lu Ir Ir Lu Ir Ir Lu Ir Ir Lu Ir Ir Lu Ir Ir Lu Ir Ir Lu Ir Ir Lu Ir Ir Lu Ir Ir Lu Ir Ir Lu Ir Ir Lu Ir Ir Lu Ir Ir Lu Ir Ir Lu Ir Ir Lu Ir Ir Lu Ir Ir Lu Ir Ir Lu Ir Ir Lu Ir Ir Lu Ir Ir Lu Ir Ir Lu Ir Ir Lu Ir Ir Er As Er As Er As Er As Er As Er As Er As Er As Er As Er As Er As Er As Er As Er As Er As Er As Er As Er As Er As Er As Er As Er As Er As Er As Er As Er As Er As Er As Er As Er As Er As Er As Er As Er As Er As Er As Er As Er As Er As Er As", "substrate_atoms": 105, "positions_from_the_learned_potential_A": [[-5.27, 7.88, 7.34], [-2.63, 6.47, 8.08], [-2.62, 9.29, 8.08], [-5.26, 5.25, 9.13], [-3.94, 7.88, 9.9], [-1.34, 7.88, 9.92], [-2.63, 5.25, 10.9], [-5.25, 9.19, 11.78], [-5.25, 6.56, 11.77], [-2.63, 7.88, 12.71], [-1.31, 5.25, 13.64], [-3.94, 5.25, 13.64], [-5.26, 7.89, 14.59], [-2.66, 6.57, 15.49], [-2.69, 9.22, 15.51], [-5.28, 5.23, 16.35], [-4.0, 7.95, 17.38], [-1.33, 7.93, 17.25], [-2.62, 5.25, 18.1], [-5.45, 9.24, 19.1], [-5.24, 6.5, 19.18], [-5.27, 13.13, 7.34], [-2.63, 11.72, 8.08], [-7.88, 4.03, 8.08], [-5.26, 10.51, 9.13], [-3.94, 13.14, 9.9], [-1.34, 13.14, 9.92], [-2.63, 10.51, 10.9], [-5.25, 14.44, 11.78], [-5.25, 11.82, 11.77], [-2.63, 13.14, 12.71], [-1.31, 10.51, 13.64], [-3.94, 10.51, 13.64], [-5.25, 13.13, 14.61], [-2.59, 11.81, 15.55], [-7.88, 3.95, 15.49], [-5.23, 10.5, 16.47], [-3.94, 13.12, 17.36], [-1.26, 13.21, 17.35], [-2.59, 10.61, 18.47], [-5.26, 14.49, 19.11], [-5.26, 11.78, 19.1], [-0.01, 2.62, 7.34], [-7.88, 6.47, 8.08], [-7.88, 9.29, 8.08], [5.25, 10.51, 9.13], [-9.19, 7.88, 9.9], [-6.6, 7.88, 9.92], [-7.89, 5.25, 10.9], [0.0, 3.93, 11.78], [0.0, 1.31, 11.77], [-7.88, 7.88, 12.71], [-6.57, 5.25, 13.64], [-9.19, 5.25, 13.64], [-0.0, 2.61, 14.59], [-7.96, 6.57, 15.49], [-7.8, 9.18, 15.49], [5.23, 10.51, 16.47], [1.35, 2.82, 17.36], [-6.61, 7.68, 17.37], [-7.84, 5.14, 18.32], [-0.01, 4.01, 19.19], [0.2, 1.27, 19.1], [-0.01, 7.88, 7.34], [2.63, 6.47, 8.08], [2.63, 9.29, 8.08], [-0.01, 5.25, 9.13], [1.32, 7.88, 9.9], [3.91, 7.88, 9.92], [2.62, 5.25, 10.9], [0.0, 9.19, 11.78], [0.0, 6.56, 11.77], [2.63, 7.88, 12.71], [-6.57, 10.51, 13.64], [1.31, 5.25, 13.64], [-0.01, 7.91, 14.58], [2.63, 6.55, 15.5], [2.59, 9.19, 15.53], [0.03, 5.28, 16.35], [1.26, 7.81, 17.35], [3.93, 7.91, 17.37], [2.58, 5.35, 18.32], [-0.04, 9.2, 19.12], [-0.28, 6.5, 19.16], [-0.01, 13.13, 7.34], [2.63, 11.72, 8.08], [-2.62, 4.03, 8.08], [-0.01, 10.51, 9.13], [-3.94, 2.63, 9.9], [-1.34, 2.63, 9.92], [2.62, 10.51, 10.9], [-5.25, 3.93, 11.78], [0.0, 11.82, 11.77], [-2.63, 2.63, 12.71], [3.94, 10.51, 13.64], [1.31, 10.51, 13.64], [0.0, 13.1, 14.58], [2.69, 11.79, 15.52], [-2.59, 3.92, 15.49], [-0.0, 10.51, 16.49], [-3.92, 2.57, 17.26], [-1.26, 2.56, 17.39], [2.57, 10.4, 18.48], [-4.95, 4.01, 19.17], [0.02, 11.82, 19.13], [1.32, 6.57, 32.84], [-6.56, 10.51, 32.98], [-6.56, 10.51, 30.06], [1.32, 6.56, 30.02], [1.32, 6.56, 27.15], [-6.56, 10.5, 27.15], [-6.56, 10.46, 24.24], [1.35, 6.59, 24.28], [1.34, 6.67, 21.44], [-6.59, 10.54, 21.07], [-1.3, 1.31, 32.84], [-9.18, 5.25, 32.98], [-9.18, 5.25, 30.06], [-1.3, 1.31, 30.02], [-1.3, 1.31, 27.15], [-9.18, 5.25, 27.15], [-9.18, 5.29, 24.24], [-1.31, 1.33, 24.27], [-1.28, 1.42, 21.42], [-9.17, 5.22, 21.07], [-7.87, 7.88, 32.84], [-5.24, 6.57, 32.98], [-5.24, 6.56, 30.06], [-7.87, 7.88, 30.02], [-7.87, 7.88, 27.15], [-5.24, 6.56, 27.15], [-5.28, 6.56, 24.3], [-7.87, 7.88, 24.16], [-7.88, 7.88, 20.74], [-5.29, 6.51, 21.57], [-3.93, 9.19, 32.84], [-1.3, 7.88, 32.98], [-1.3, 7.88, 30.06], [-3.93, 9.19, 30.02], [-3.93, 9.19, 27.15], [-1.3, 7.88, 27.15], [-1.29, 7.86, 24.24], [-3.93, 9.17, 24.27], [-3.96, 9.08, 21.42], [-1.3, 7.88, 21.09], [-5.25, 13.13, 32.84], [-2.62, 11.82, 32.98], [-2.62, 11.82, 30.06], [-5.25, 13.13, 30.02], [-5.24, 13.13, 27.15], [-2.62, 11.82, 27.15], [-2.64, 11.79, 24.24], [-5.25, 13.13, 24.33], [-5.24, 13.13, 21.54], [-2.65, 11.73, 21.28], [-6.56, 3.94, 32.84], [-3.93, 2.62, 32.98], [-3.93, 2.62, 30.06], [-6.56, 3.94, 30.02], [-6.56, 3.94, 27.15], [-3.93, 2.62, 27.15], [-3.95, 2.64, 24.24], [-6.59, 3.92, 24.28], [-6.58, 3.84, 21.44], [-3.95, 2.61, 21.1], [-2.62, 5.25, 32.84], [0.01, 3.94, 32.98], [0.01, 3.94, 30.06], [-2.62, 5.25, 30.02], [-2.62, 5.25, 27.15], [0.01, 3.94, 27.15], [0.04, 3.94, 24.3], [-2.62, 5.25, 24.26], [-2.62, 5.25, 21.42], [0.05, 4.0, 21.57], [0.01, 10.51, 32.84], [2.64, 9.19, 32.98], [2.64, 9.19, 30.06], [0.01, 10.5, 30.02], [0.01, 10.5, 27.15], [2.64, 9.19, 27.15], [2.66, 9.22, 24.24], [0.01, 10.51, 24.36], [0.01, 10.5, 21.61], [2.67, 9.29, 21.28]], "relaxed_positions_A": [[-5.27, 7.88, 7.34], [-2.63, 6.47, 8.08], [-2.62, 9.29, 8.08], [-5.26, 5.25, 9.13], [-3.94, 7.88, 9.9], [-1.34, 7.88, 9.92], [-2.63, 5.25, 10.9], [-5.25, 9.19, 11.78], [-5.25, 6.56, 11.77], [-2.63, 7.88, 12.71], [-1.31, 5.25, 13.64], [-3.94, 5.25, 13.64], [-5.24, 7.91, 14.6], [-2.63, 6.56, 15.49], [-2.64, 9.23, 15.53], [-5.27, 5.26, 16.36], [-3.95, 7.97, 17.39], [-1.35, 7.89, 17.3], [-2.62, 5.25, 18.12], [-5.42, 9.24, 19.12], [-5.24, 6.54, 19.13], [-5.27, 13.13, 7.34], [-2.63, 11.72, 8.08], [-7.88, 4.03, 8.08], [-5.26, 10.51, 9.13], [-3.94, 13.14, 9.9], [-1.34, 13.14, 9.92], [-2.63, 10.51, 10.9], [-5.25, 14.44, 11.78], [-5.25, 11.82, 11.77], [-2.63, 13.14, 12.71], [-1.31, 10.51, 13.64], [-3.94, 10.51, 13.64], [-5.25, 13.14, 14.62], [-2.56, 11.8, 15.56], [-7.86, 3.97, 15.54], [-5.22, 10.52, 16.48], [-3.92, 13.09, 17.34], [-1.27, 13.2, 17.41], [-2.59, 10.72, 18.54], [-5.16, 14.48, 19.09], [-5.35, 11.79, 19.09], [-0.01, 2.62, 7.34], [-7.88, 6.47, 8.08], [-7.88, 9.29, 8.08], [5.25, 10.51, 9.13], [-9.19, 7.88, 9.9], [-6.6, 7.88, 9.92], [-7.89, 5.25, 10.9], [0.0, 3.93, 11.78], [0.0, 1.31, 11.77], [-7.88, 7.88, 12.71], [-6.57, 5.25, 13.64], [-9.19, 5.25, 13.64], [-0.01, 2.6, 14.6], [-7.93, 6.55, 15.51], [-7.83, 9.21, 15.51], [5.22, 10.5, 16.48], [1.34, 2.74, 17.35], [-6.6, 7.77, 17.35], [-7.81, 5.19, 18.35], [-0.02, 3.97, 19.13], [0.17, 1.27, 19.12], [-0.01, 7.88, 7.34], [2.63, 6.47, 8.08], [2.63, 9.29, 8.08], [-0.01, 5.25, 9.13], [1.32, 7.88, 9.9], [3.91, 7.88, 9.92], [2.62, 5.25, 10.9], [0.0, 9.19, 11.78], [0.0, 6.56, 11.77], [2.63, 7.88, 12.71], [-6.57, 10.51, 13.64], [1.31, 5.25, 13.64], [0.01, 7.9, 14.6], [2.61, 6.54, 15.54], [2.56, 9.22, 15.56], [0.02, 5.25, 16.36], [1.27, 7.81, 17.41], [3.92, 7.93, 17.34], [2.56, 5.32, 18.35], [-0.09, 9.21, 19.12], [-0.25, 6.5, 19.2], [-0.01, 13.13, 7.34], [2.63, 11.72, 8.08], [-2.62, 4.03, 8.08], [-0.01, 10.51, 9.13], [-3.94, 2.63, 9.9], [-1.34, 2.63, 9.92], [2.62, 10.51, 10.9], [-5.25, 3.93, 11.78], [0.0, 11.82, 11.77], [-2.63, 2.63, 12.71], [3.94, 10.51, 13.64], [1.31, 10.51, 13.64], [-0.01, 13.12, 14.6], [2.65, 11.79, 15.53], [-2.62, 3.94, 15.49], [0.0, 10.51, 16.47], [-3.9, 2.61, 17.3], [-1.3, 2.54, 17.39], [2.59, 10.3, 18.54], [-4.99, 4.01, 19.2], [0.09, 11.81, 19.13], [1.32, 6.56, 32.74], [-6.56, 10.5, 32.88], [-6.56, 10.5, 29.96], [1.32, 6.56, 29.93], [1.32, 6.56, 27.05], [-6.56, 10.5, 27.05], [-6.55, 10.47, 24.19], [1.36, 6.59, 24.22], [1.36, 6.75, 21.43], [-6.61, 10.55, 21.08], [-1.31, 1.31, 32.74], [-9.19, 5.25, 32.88], [-9.19, 5.25, 29.96], [-1.31, 1.31, 29.93], [-1.3, 1.31, 27.05], [-9.19, 5.25, 27.05], [-9.19, 5.28, 24.19], [-1.31, 1.35, 24.22], [-1.26, 1.44, 21.42], [-9.14, 5.21, 21.08], [-7.88, 7.88, 32.74], [-5.25, 6.56, 32.88], [-5.25, 6.56, 29.96], [-7.88, 7.88, 29.93], [-7.87, 7.87, 27.05], [-5.25, 6.56, 27.05], [-5.29, 6.54, 24.23], [-7.87, 7.87, 24.09], [-7.87, 7.88, 21.01], [-5.3, 6.42, 21.51], [-3.93, 9.19, 32.74], [-1.3, 7.88, 32.88], [-1.3, 7.88, 29.96], [-3.93, 9.19, 29.93], [-3.93, 9.19, 27.05], [-1.3, 7.87, 27.05], [-1.27, 7.86, 24.22], [-3.93, 9.15, 24.22], [-3.98, 9.05, 21.42], [-1.32, 7.9, 21.06], [-5.25, 13.13, 32.74], [-2.62, 11.82, 32.88], [-2.62, 11.82, 29.96], [-5.25, 13.13, 29.93], [-5.25, 13.13, 27.05], [-2.62, 11.81, 27.05], [-2.65, 11.78, 24.22], [-5.25, 13.13, 24.27], [-5.24, 13.13, 21.51], [-2.67, 11.68, 21.36], [-6.56, 3.94, 32.74], [-3.93, 2.62, 32.88], [-3.93, 2.62, 29.96], [-6.56, 3.93, 29.93], [-6.56, 3.93, 27.05], [-3.93, 2.62, 27.05], [-3.97, 2.63, 24.22], [-6.6, 3.9, 24.22], [-6.6, 3.74, 21.43], [-3.92, 2.59, 21.06], [-2.62, 5.25, 32.74], [0.01, 3.94, 32.88], [0.01, 3.94, 29.96], [-2.62, 5.25, 29.93], [-2.62, 5.25, 27.05], [0.01, 3.93, 27.05], [0.05, 3.95, 24.23], [-2.62, 5.25, 24.2], [-2.62, 5.25, 21.45], [0.06, 4.07, 21.51], [0.01, 10.5, 32.74], [2.64, 9.19, 32.88], [2.64, 9.19, 29.96], [0.01, 10.5, 29.93], [0.01, 10.5, 27.05], [2.64, 9.19, 27.05], [2.67, 9.22, 24.22], [0.01, 10.5, 24.31], [0.01, 10.5, 21.59], [2.69, 9.32, 21.36]], "largest_force_eV_per_A": 0.041}, "notes_on_the_results": {"warnings": ["ErAs has few states at its Fermi level, which its faces, strain or doping can therefore move, and it's calculated without spin–orbit coupling."]}, "run_times": ["structure search with the learned potential PET-MAD and D3 (185 atoms): 247 s on 16 vCPUs (Intel Xeon).", "r²SCAN+rVV10 relaxation of a slab in our DFT code, 3 runs (185 atoms): 1,349 to 3,217 s each on 60 vCPUs (AMD EPYC, Intel Xeon).", "r²SCAN+rVV10 single point of a slab in our DFT code, 3 runs (185 atoms): 3,483 to 7,141 s each on 60 vCPUs (AMD EPYC, Intel Xeon).", "r²SCAN+rVV10 relaxation of a slab in our DFT code, 3 runs (105 atoms): 1,020 to 1,643 s each on 16 vCPUs (Intel Xeon).", "r²SCAN+rVV10 single point of a slab in our DFT code, 3 runs (105 atoms): 3,171 to 5,373 s each on 16 vCPUs (Intel Xeon).", "r²SCAN+rVV10 relaxation of a slab in our DFT code (80 atoms): 123 s on 16 vCPUs (Intel Xeon).", "r²SCAN+rVV10 single point of a slab in our DFT code (80 atoms): 138 s on 16 vCPUs (Intel Xeon).", "a step, with no result as it stopped with an error, 6 runs: 3 to 5 s each on 16 vCPUs (Intel Xeon)."]}